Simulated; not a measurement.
{"formula": "Co3Pt", "space_group": "P6_3/mmc", "property": "surface energy and work function", "of": {"face": "(1 0 -1 0)", "termination": "Pt, with Co at 0.09 Å beneath it as cut"}, "method": {"name": "r²SCAN on a slab", "program": "dft", "known_error": "In our r²SCAN tests on four faces of Fe and Ni, work functions were 0.25 to 1.0 eV too low, and Fe's mean surface energy matched measurement; other magnets' are untested."}, "notes": ["The slab was started in the crystal's magnetic order, and no other was tried at the face.", "The surface stress is rough: in our test on one face of a metal, it went from 0.8 to 1.9 N/m with the mesh and the thickness.", "The moments are sizes, for each element's outermost atoms, however deep those lie. Each is within a sphere whose radius is about 0.4 of its atom's shortest bond, so a change in that bond at the face changes the value by that alone.", "The cut breaks 37.5 Co–Pt (2.60 Å) and 18.7 Co–Co (2.75 Å) bonds per nm², for the two new faces together.", "The slab is bare and stoichiometric. A learned potential (PET-OMat) chose its cut and starting positions, from which r²SCAN relaxed it. A reconstruction may have been missed, and no other thickness was tried.", "The values leave out spin–orbit coupling.", "The remaining notes are on the crystal's structure and ground state.", "r²SCAN can give a metal moments that are too large, or that the real one lacks, and can choose the wrong order."], "structure": {"cell": {"a": 5.194, "c": 4.108}, "sites": [["Co", "6h", 0.8433, 0.6866, 0.25], ["Pt", "2c", "1/3", "2/3", 0.25]], "relaxed_in": "r²SCAN", "starting_structure": "a calculated one from the Materials Project", "slab": {"atoms": 24, "thickness_A": 13.5, "surface_cell": {"a": 4.11, "b": 5.19, "gamma": 90.0}}}, "values": {"surface_energy_J_per_m2": 2.09, "work_function_eV": 4.96, "tensile_surface_stress_averaged_over_directions_N_per_m": 2.4, "outer_atoms_move_out_from_slab_middle_A": {"Pt": -0.01}, "moment_within_spheres_of_topmost_atoms_μB": {"Pt": 0.38, "Co": 2.12}, "their_moment_within_spheres_in_the_crystal_μB": {"Pt": 0.35, "Co": 2.05}}, "ground_state": {"method": "r²SCAN", "program": "dft", "energy_above_hull_meV_per_atom": 0, "magnetic_order": "ferromagnetic"}, "run_times": {"this_property": ["The learned potential PET-OMat, first guess at the structure, which DFT may not use (8 atoms): 9 s on 4 vCPUs (AMD EPYC).", "The learned potential PET-OMat, screening and relaxations of candidate slabs, 3 runs (at most 96 atoms): from 43 s (1 face) to 78 s (12 faces) on 16 vCPUs, summing to 3.0 min.", "r²SCAN relaxation in a fixed cell, 2 runs (24 atoms, spin-polarised, cell with vacuum, 5 steps): 73 s (49 k-points) and 2.2 min (63 k-points) on 4 vCPUs (Intel Xeon 6975P-C).", "r²SCAN relaxation in a fixed cell (32 atoms, 49 k-points, spin-polarised, cell with vacuum, 5 steps): 6 s on one H100 GPU.", "r²SCAN single point, 5 runs (spin-polarised): from 29 s (8 atoms, 1,936 k-points) to 3.3 min (24 atoms, 154 k-points, cell with vacuum) on 4 vCPUs (Intel Xeon), summing to 9.7 min.", "r²SCAN single point (32 atoms, 121 k-points, spin-polarised, cell with vacuum): 2.0 min on 16 vCPUs (Intel Xeon).", "Together these used 2.2 vCPU-hours and 6 s of an H100.", "These runs were for 3 cuts of its faces together."]}}